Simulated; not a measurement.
{"series": "Splitting the dimer of Ga(OtBu)Z2, in the gas", "what_changes": "the ligand Z", "about": "These values are gathered from the members' own records, and the series may have further members that aren't given here. A pair of members is compared in the methods that have both. The methods disagree on it if two put it in opposite orders, each by more than any stated margin, and it's otherwise too close to tell if one is within that margin. Signs are counted likewise. A percentage is null where the mean size is within the margin. Agreement between methods doesn't show that they're right.", "quantities": [{"quantity": "the reaction's enthalpy at 298 K, in kJ/mol", "methods_and_checks": ["Single points, in Gaussian bases, on PBE0-D3(BJ) structures, with shared vibrational and spin–orbit terms. CCSD(T) is in a triple-zeta basis, with MP2's correction to quadruple zeta. A member may never have been made. The check that follows covers only the members that are marked as within it. On 20 measured enthalpies of splitting dimers (halides of Li, Na, K, Al, Ga, In, Sn and Fe, and Al2Me6), ωB97M-V is off by a mean of 5 kJ/mol (3.1%), and passes the marks that were set beforehand."], "members": [{"member": "GaH2(OtBu) (Z = H)", "note": "The dimer is bridged by 2 OtBu.", "ωB97M-V": 199.6, "PBE0-D3(BJ)": 194.0, "r²SCAN-D4": 198.9, "ωB97M(2)": 198.7, "CCSD(T)": 203.5}, {"member": "GaMe2(OtBu) (Z = Me)", "note": "The dimer is bridged by 2 OtBu.", "ωB97M-V": 204.1, "PBE0-D3(BJ)": 194.5, "r²SCAN-D4": 198.7, "ωB97M(2)": 200.7}, {"member": "GaCl2(OtBu) (Z = Cl)", "note": "The dimer is bridged by 2 OtBu.", "ωB97M-V": 249.9, "PBE0-D3(BJ)": 240.1, "r²SCAN-D4": 241.1, "ωB97M(2)": 247.4, "CCSD(T)": 251.2}], "agreement": {"margin": 4.0, "all methods": {"on_each_member's_sign": {"agree": 3, "disagree": 0}, "on_each_pair's_order": {"agree": 2, "disagree": 0, "too_close_to_tell": 1}}, "PBE0-D3(BJ) against ωB97M-V": {"on_each_member's_sign": {"agree": 3, "disagree": 0}, "on_each_pair's_order": {"agree": 2, "disagree": 0, "too_close_to_tell": 1}, "mean_difference": -8.33, "mean_absolute_difference_as_percent_of_the_mean_size": 3.8, "mean_absolute_difference_in_changes_between_members_as_percent_of_their_mean_size": 8.3}, "r²SCAN-D4 against ωB97M-V": {"on_each_member's_sign": {"agree": 3, "disagree": 0}, "on_each_pair's_order": {"agree": 2, "disagree": 0, "too_close_to_tell": 1}, "mean_difference": -4.97, "mean_absolute_difference_as_percent_of_the_mean_size": 2.3, "mean_absolute_difference_in_changes_between_members_as_percent_of_their_mean_size": 16.1}, "ωB97M(2) against ωB97M-V": {"on_each_member's_sign": {"agree": 3, "disagree": 0}, "on_each_pair's_order": {"agree": 2, "disagree": 0, "too_close_to_tell": 1}, "mean_difference": -2.27, "mean_absolute_difference_as_percent_of_the_mean_size": 1.0, "mean_absolute_difference_in_changes_between_members_as_percent_of_their_mean_size": 5.0}, "CCSD(T) against ωB97M-V": {"on_each_member's_sign": {"agree": 2, "disagree": 0}, "on_each_pair's_order": {"agree": 1, "disagree": 0}, "mean_difference": 2.6, "mean_absolute_difference_as_percent_of_the_mean_size": 1.2, "mean_absolute_difference_in_changes_between_members_as_percent_of_their_mean_size": 5.2}}}]}